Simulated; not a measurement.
{"step": "CH3C(CH2)NH2* → CH3C(CH)NH2* + H*", "face": "Rh(111)", "about": "Part of a network of reactions for the thermal atomic layer deposition of Rh on itself. The slab was cut from the crystal at rev-vdW-DF2's lattice (a = 3.811 Å), and is 6.6 Å thick, with its lowest 50% of atoms held. In rev-vdW-DF2's tests of this slab with Cl, CO and an adatom, a finer k-mesh than the energies' moved an energy of adsorption by up to 0.01 eV (0.6%), a wider cell (where the site was the same) by 0.04 eV (2.1%), and more held layers by 0.06 eV (3.0%), where the percentages are of those energies' mean size. The clean slab has no moment in rev-vdW-DF2, but r²SCAN+rVV10 has a magnetic state that is 3 meV an atom lower, which isn't used.", "method": "Plane-wave PAW DFT in our DFT code. rev-vdW-DF2 made the structures and vibrations, from starts that learned potentials proposed, and r²SCAN+rVV10, optB88-vdW and RPBE are single points on those structures. optB88-vdW is close kin to rev-vdW-DF2, so their agreement shows little, and RPBE has no dispersion, so it binds large fragments too weakly. A star marks what is adsorbed. Each fragment is alone in its cell on a clean face, where a film that grows is crowded and rough. Energies are electronic, with no zero-point energy unless they say so. The slab is Rh64, with its lowest 32 atoms held, in a cell of 1.01 nm² by 25 Å, with a dipole correction. Its k-mesh is 2×2 shifted for structures and 3×3 shifted for energies, which are extrapolated from a Gaussian smearing of 0.2 eV. Each energy had a search for lower electronic states. rev-vdW-DF2's also tested for a magnet, and the other methods have spin only where it found one. Wavenumbers are with the slab held still, so by the reduced mass the stretch of a bond to one of its atoms is too low, by up to about half where that atom is much the lighter. Reactants and products are each at their lowest found, and apart, from runs that aren't among those timed here. Free molecules and solids were relaxed in rev-vdW-DF2 too, in cells and meshes of their own, and each method has one cutoff for them and the slab. Atoms count as bonded within 1.22 times the sum of their covalent radii plus 0.1 Å, and hollows of different stacking aren't told apart.", "search": "The learned potential PET-MAD began 18 scans and 40 guesses with the bonds half made, and refined the lowest, which it also tried at 24 other places. Another learned potential climbed from 32 copies of the lowest tops. DFT tried 2 of the lowest paths, and a lower one may exist. Moves between sites and conformers are taken to be faster than the step. One calculator jumped between all these structures, which is the likely cause of any warning on its trajectory's energy.", "known_errors": ["Against 15 barriers of small molecules on Ru, Rh, Ir and NiAl, derived from measurements (three are those of functionals that match molecular beams, one of them RPBE), the mean absolute error was 0.41 eV (46% of the mean size) in rev-vdW-DF2, 0.50 (55%) in r²SCAN+rVV10, 0.35 (39%) in optB88-vdW and 0.16 (18%) in RPBE. On average rev-vdW-DF2 put the 7 from the gas 0.56 eV (77%) too low, the 5 splittings on the surface 0.29 eV (31%) too low and the 3 recombinations 0.28 eV (22%) too high. In rev-vdW-DF2, 29 differences between them of over 0.2 eV (0.87 on average) were 58% off, and 86% had the right sign. So rev-vdW-DF2 missed our pass mark (0.2 eV and 25%, with differences under 50% off and 85% right in sign). RPBE met it. Trends between faces are barely tested. No measured case had a halogen, a precursor or a large ligand, or was on Mo or a silicide.", "A random 162 steps were searched again on PET-MAD alone, about three times as hard and from another seed. In rev-vdW-DF2 its top was over 0.1 eV lower (about 14% of a typical barrier) in 24, and that much higher in 11. Only 10 of the lower ones were converged saddles that lead to the products, and those were at most 0.5 eV lower.", "As a test of the program alone, VASP made r²SCAN+rVV10 single points on the same structures for 1099 steps of smaller fragments without spin. Its barriers differed from our DFT code's by a mean 0.004 eV (0.6% of their mean size), and by at most 0.03."], "outcome": "The top is a saddle that was converged on DFT's forces, with a negative curvature along its mode. DFT relaxations from its two sides gave the structures before and after it. Those could stop at 0.05 eV/Å, so either may be a shelf and no true minimum.", "top_above_the_reactants_eV": {"rev-vdW-DF2": 0.35, "r²SCAN+rVV10": 0.32, "optB88-vdW": 0.48, "RPBE": 0.46, "range": "0.16 eV, 40% of their mean size (0.16 eV without RPBE)"}, "top_above_the_free_molecule_eV": {"rev-vdW-DF2": -1.54, "r²SCAN+rVV10": -1.88, "optB88-vdW": -1.38, "RPBE": -0.1, "range": "1.78 eV, 145% of their mean size (0.50 eV without RPBE)", "signs": "agree"}, "reaction_energy_eV": {"rev-vdW-DF2": -0.24, "r²SCAN+rVV10": -0.32, "optB88-vdW": -0.11, "RPBE": -0.13, "range": "0.21 eV, 105% of their mean size (0.21 eV without RPBE)", "signs": "agree"}, "rates": {"about": "By transition-state theory, at kT/h over the highest in free energy of the top and the two sides, with no tunnelling, diffusion or count of equivalent paths. Where two fragments meet, a constant is per site, and is to be multiplied by both coverages. The adsorbate's atoms vibrate harmonically on a rigid slab, with imaginary modes and those under 50 cm⁻¹ raised to that, which understates the entropy of what is loosely bound.", "°C": [200, 300, 400], "forward": {"rev-vdW-DF2_zero_point_change_to_the_top_eV": -0.15, "rev-vdW-DF2_prefactor_over_the_top_at_300_°C_per_s": "3.9e+12", "log10_rate_constant_per_s": {"rev-vdW-DF2": [10.4, 10.8, 11.1], "r²SCAN+rVV10": [10.7, 11.1, 11.4], "optB88-vdW": [9.0, 9.7, 10.2], "RPBE": [9.2, 9.9, 10.3], "range": [1.7, 1.4, 1.2], "range_without_RPBE": [1.7, 1.4, 1.2]}}, "backward": {"rev-vdW-DF2_zero_point_change_to_the_top_eV": 0.01, "rev-vdW-DF2_prefactor_over_the_top_at_300_°C_per_s": "9.8e+12", "log10_rate_constant_per_s": {"rev-vdW-DF2": [6.5, 7.7, 8.5], "r²SCAN+rVV10": [6.0, 7.3, 8.2], "optB88-vdW": [6.6, 7.8, 8.6], "RPBE": [6.5, 7.7, 8.5], "range": [0.6, 0.5, 0.4], "range_without_RPBE": [0.6, 0.5, 0.4]}}, "from_the_gas": {"about": "Of an ideal gas that is trapped at every collision, and then either leaves or takes this step, on 15 sites a nm².", "collisions_per_site_and_s_at_10_Pa": [11000.0, 9700.0, 9000.0], "log10_chance_per_collision": {"rev-vdW-DF2": [0.0, 0.0, 0.0], "r²SCAN+rVV10": [0.0, 0.0, 0.0], "optB88-vdW": [0.0, 0.0, 0.0], "RPBE": [-3.7, -4.0, -4.2], "range": [3.7, 4.0, 4.2], "range_without_RPBE": [0.0, 0.0, 0.0]}}}, "in_rev-vdW-DF2": {"apart": {"CH3C(CH2)NH2*": "C to 1 Rh (×2); N to 1 Rh", "CH3C(CH)NH2*": "C to 3 Rh; C to 1 Rh; N to 1 Rh", "H*": "H to 3 Rh"}, "along_the_path": {"before": {"eV_against_the_top_on_the_structures_mesh": -0.29, "parting_C1–H2_Å": 1.13, "bonded": "C to 2 Rh; H to 1 Rh; C to 1 Rh; N to 1 Rh"}, "top": {"eV_against_the_top_on_the_structures_mesh": 0.0, "parting_C1–H2_Å": 1.57, "bonded": "C to 3 Rh; H to 1 Rh; C to 1 Rh; N to 1 Rh"}, "after": {"eV_against_the_top_on_the_structures_mesh": -0.58, "parting_C1–H2_Å": 3.01, "bonded": "C to 3 Rh; H to 3 Rh; C to 1 Rh; N to 1 Rh"}}, "at_the_top": {"bonds_to_the_slab_Å": {"C1–Rh(s)": [2.05, 2.16, 2.5], "H2–Rh(s)": [1.63], "C4–Rh(s)": [2.12], "N9–Rh(s)": [2.12]}, "own_bonds_Å": {"C1–C4": 1.44, "C4–C5": 1.51, "C4–N9": 1.46}, "bader_charge_e": -0.06, "bader_charges_e": {"C1": -0.24, "C4": 0.24, "C5": 0.03, "N9": -0.97}, "work_function_eV": {"clean": 5.43, "with_it": 4.18}, "d_band_centre_of_the_bonded_atoms_when_clean_eV": -1.77, "largest_move_of_a_slab_atom_Å": 0.15, "wavenumbers_cm-1": "799i 114 136 162 232 258 325 359 438 493 528 581 619 775 860 941 964 1019 1044 1115 1192 1324 1354 1421 1430 1545 1828 2892 2899 2978 3027 3298 3398", "structure_Å": "C1 0.00 0.00 1.64; H2 1.09 1.12 1.75; H3 -0.83 0.47 2.20; C4 0.44 -1.29 2.13; C5 -0.29 -2.01 3.22; H6 -1.37 -1.85 3.14; H7 0.06 -1.67 4.22; H8 -0.12 -3.10 3.15; N9 1.89 -1.50 2.11; H10 2.41 -0.72 2.54; H11 2.15 -2.39 2.54; Rh(s) -1.69 0.85 0.00; Rh(s) -0.28 -1.53 0.14; Rh(s) 1.06 0.90 0.14; Rh(s) 2.43 -1.52 0.05"}}, "notes": ["No barrier was sought between the gas and its adsorbed state."], "run_times": ["a search for a fragment's poses with the learned potential PET-MAD (75 atoms): 482 s on 16 vCPUs (AMD EPYC).", "a search for a step's saddles with the learned potential PET-MAD (75 atoms): 836 s on 16 vCPUs (AMD EPYC).", "rev-vdW-DF2 search for a saddle and its ends in our DFT code, with the learned potential PET-MAD choosing the steps (75 atoms): 702 s on 16 vCPUs (AMD EPYC).", "rev-vdW-DF2 relaxation of a slab in our DFT code (64 atoms): 27 s on 16 vCPUs (AMD EPYC).", "rev-vdW-DF2 single point on a slab in our DFT code, with a search for lower electronic states, 3 runs (64 to 75 atoms): 18 to 387 s each on 16 vCPUs (AMD EPYC).", "r²SCAN+rVV10 single point on a slab in our DFT code, with a search for lower electronic states, 2 runs (64 to 75 atoms): 101 to 179 s each on 16 vCPUs (AMD EPYC).", "optB88-vdW single point on a slab in our DFT code, with a search for lower electronic states, 2 runs (64 to 75 atoms): 40 to 77 s each on 16 vCPUs (AMD EPYC).", "RPBE single point on a slab in our DFT code, with a search for lower electronic states, 2 runs (64 to 75 atoms): 29 to 56 s each on 16 vCPUs (AMD EPYC).", "searches for saddles and their ends with a learned potential, and not DFT (75 atoms): 17 s on one shared H100.", "rev-vdW-DF2 force constants of an adsorbate by finite differences in our DFT code, 2 runs (75 atoms): 629 to 681 s each on 16 vCPUs (AMD EPYC)."]}